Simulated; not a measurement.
{"formula": "SrSnO3", "space_group": "Pm-3m", "property": "shifts of the vibrations at Γ with pressure", "method": {"name": "harmonic modes at Γ, from force constants by perturbation theory in r²SCAN, in cells with 2% less and more volume, with the shape and atoms relaxed", "program": "The DFT code, with our own scripts for the modes and their slopes", "known_error": "In our tests on 14 insulators without moments, half of 62 measured slopes, all under 10 cm⁻¹ per GPa, were met within 0.4, and nine in ten within 1.1."}, "notes": ["A Grüneisen parameter is −d ln ν/d ln V, and a slope is that times the frequency over the bulk modulus, both at zero pressure and 0 K.", "In our tests, two codes' Grüneisen parameters differed by up to 0.15 for lines above 170 cm⁻¹, and mostly by up to 0.4 for those from 90 to 150, and none under 90 was compared. For a line near 90 cm⁻¹ that pressure softens fast, they were −5.9 and −4.4.", "Polar modes are taken at their transverse frequencies.", "The values leave out spin–orbit coupling.", "The remaining notes are on the crystal's structure and ground state.", "The gap of an oxide of Zn, Cd, In or tetravalent Sn in r²SCAN is often half the real one."], "caution": "Some of these results are doubtful; see the notes after them.", "values": {"highest_mode_slope_cm-1_per_GPa": 9.1, "highest_mode_gruneisen_parameter": 2.17, "least_gruneisen_parameter_of_modes_from_50_cm-1": 0.43, "modes": [{"frequency_cm-1": 84, "symmetry": "T1u", "allowed_in": "infrared", "gruneisen_parameter": 6.7, "slope_cm-1_per_GPa": 3.4, "kinetic_energy_and_motion": "Sr 60%, O 28%"}, {"frequency_cm-1": 181, "symmetry": "T2u", "allowed_in": "neither Raman nor infrared", "gruneisen_parameter": 0.57, "slope_cm-1_per_GPa": 0.6, "kinetic_energy_and_motion": "O 100%"}, {"frequency_cm-1": 241, "symmetry": "T1u", "allowed_in": "infrared", "gruneisen_parameter": 0.43, "slope_cm-1_per_GPa": 0.6, "kinetic_energy_and_motion": "O 59%, Sn 35%"}, {"frequency_cm-1": 703, "symmetry": "T1u", "allowed_in": "infrared", "gruneisen_parameter": 2.17, "slope_cm-1_per_GPa": 9.1, "kinetic_energy_and_motion": "O 94%; stretches Sn–O"}], "bulk_modulus_GPa": 167}, "structure": {"cell": {"a": 4.06}, "sites": [["Sr", "1a", 0, 0, 0], ["Sn", "1b", 0.5, 0.5, 0.5], ["O", "3c", 0, 0.5, 0.5]], "relaxed_in": "r²SCAN", "starting_structure": "a calculated one from the Materials Project"}, "ground_state": {"method": "r²SCAN", "program": "dft", "energy_above_hull_meV_per_atom": 35, "magnetic_order": "none"}, "notes_on_the_results": {"notes": ["Its harmonic spectrum, by frozen waves, has a mode of 169i cm⁻¹ at R, so the crystal may distort at 0 K, and all of this is for the undistorted structure.", "The remaining notes are on the crystal's structure and ground state.", "The crystal lies 35 meV per atom above another structure of this formula, a measured one (COD 9014162) in space group Pnma."]}, "run_times": {"this_property": ["r²SCAN relaxation in a fixed cell, 3 runs (5 atoms, 9×9×9 k-mesh, 1 step): 5 to 6 s each on 4 vCPUs (AMD EPYC), summing to 17 s.", "r²SCAN DFPT Γ-point phonons with their ground state, 3 runs (5 atoms, 128 k-points): 13 to 15 s each on 4 vCPUs (AMD EPYC), summing to 43 s.", "Together these used 4.0 vCPU-minutes."]}}